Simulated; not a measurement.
{"formula": "Ag2MnGeSe4", "space_group": "Pmn2_1", "property": "electric field gradients and quadrupole couplings", "method": {"name": "r²SCAN+rVV10", "program": "dft", "known_error": "In our tests on 74 crystals, none a known magnet or with a U, 83 quadrupole couplings lay typically 10% from the measured ones, but small ones can be far off, and in four salts with nearly degenerate d orbitals Fe's Mössbauer splittings were mostly 1.6 to 3 times too large."}, "notes": ["The gradients are for atoms at rest. Vzz is the tensor's principal value of largest size. A coupling is the size of eQVzz/h, for the isotope's tabulated quadrupole moment Q (Stone, IAEA, INDC(NDS)-0833, 2021). A site's number counts its element's sites in the structure's order.", "The gradients are those of the magnetic state, whose order, uneven filling of the orbitals or slight distortion can give a site a gradient or an asymmetry that the structure's symmetry forbids. Where it makes a site's atoms differ, the largest is given. An NQR line leaves out the hyperfine field of that order, which would split it.", "The remaining notes are on the crystal's structure and ground state.", "Without a U, the gap in r²SCAN+rVV10 of a compound with moments on an open d shell can be several times too narrow.", "r²SCAN+rVV10 can choose the wrong magnetic order, or give one to a crystal that really has none."], "values": {"sites": {"Ag": {"Vzz_1e21_V_per_m2": -5.0, "asymmetry": 0.64}, "Mn": {"Vzz_1e21_V_per_m2": 1.54, "asymmetry": 0.18, "Vzz_axis": "at 80° to its shortest bond (to Se)", "isotope": "55Mn", "quadrupole_coupling_size_MHz": 12.3, "highest_NQR_line_MHz": 3.66}, "Ge": {"Vzz_1e21_V_per_m2": 0.93, "asymmetry": 0.27, "isotope": "73Ge", "quadrupole_coupling_size_MHz": 4.39, "highest_NQR_line_MHz": 0.728}, "Se1": {"Vzz_1e21_V_per_m2": 32.1, "asymmetry": 0.17}, "Se2": {"Vzz_1e21_V_per_m2": 30.5, "asymmetry": 0.38}, "Se3": {"Vzz_1e21_V_per_m2": 28.4, "asymmetry": 0.1}}}, "structure": {"cell": {"a": 7.997, "b": 7.3, "c": 6.848}, "sites": [["Ag", "4b", 0.2604, 0.1837, 0], ["Mn", "2a", 0, 0.6494, 0.0327], ["Ge", "2a", 0, 0.3285, 0.5226], ["Se", "2a", 0, 0.3347, 0.1767], ["Se", "2a", 0, 0.6238, 0.6628], ["Se", "4b", 0.2417, 0.1625, 0.6229]], "relaxed_in": "r²SCAN+rVV10", "starting_structure": "a calculated one from the Materials Project"}, "ground_state": {"method": "r²SCAN+rVV10", "program": "dft", "energy_above_hull_meV_per_atom": 21, "magnetic_order": "antiferromagnetic"}, "notes_on_the_results": {"notes": ["By Löwdin's projections, Mn's d orbitals hold 5.35 electrons, and dxy + dx²−y² − (dxz + dyz)/2 − dz² is +0.02, with z along the axis of Vzz. These counts move charge from anions to cations, so they compare only between sites with like neighbours, and to about 0.03 electron. A positive imbalance makes Vzz more positive, but uneven p orbitals, which aren't counted, often outweigh it."]}, "run_times": {"this_property": ["r²SCAN+rVV10 single point with electric field gradients (32 atoms, 54 k-points, spin-polarised): 2.3 min on 16 vCPUs (AMD EPYC).", "r²SCAN+rVV10 single point (32 atoms, 54 k-points, spin-polarised): 2.6 min on 16 vCPUs (AMD EPYC).", "Together these used 79 vCPU-minutes."]}}